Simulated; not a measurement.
{"formula": "Ca2NiPt4Ge3", "space_group": "P-4m2", "property": "band gap", "method": {"name": "HSE06, without phonons or spin–orbit coupling", "program": "dft", "known_error": "In our tests HSE06 closed several narrow gaps, of up to 0.3 eV, and an optical one of 0.75 eV. A zero can also be false where the real crystal has a lower symmetry."}, "structure": {"cell": {"a": 4.109, "c": 10.663}, "sites": [["Ca", "2g", 0, 0.5, 0.2414], ["Ni", "1a", 0, 0, 0], ["Pt", "1c", 0.5, 0.5, 0.5], ["Pt", "1d", 0, 0, 0.5], ["Pt", "2g", 0, 0.5, 0.865], ["Ge", "1b", 0.5, 0.5, 0], ["Ge", "2g", 0, 0.5, 0.6388]], "relaxed_in": "r²SCAN", "starting_structure": "a calculated one from the Alexandria database"}, "values": {"band_gap_eV": 0.0, "band_gap_with_spin_orbit_eV": null}, "ground_state": {"method": "r²SCAN", "program": "dft", "energy_above_hull_meV_per_atom": 42, "band_gap_eV": 0.0, "band_gap_with_spin_orbit_eV": 0.0, "magnetic_order": "none"}, "notes_on_the_results": {"notes": ["HSE06 with spin–orbit coupling wasn't run, since so plain a metal would have no gap with it either."]}, "run_times": {"this_property": ["HSE06 single point with band energies (10 atoms, 147 k-points, bands at 11 k-points): 54 s on 16 vCPUs (AMD EPYC)."]}}